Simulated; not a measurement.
{"formula": "Rb3PaSe4", "space_group": "Cmmm", "property": "effective masses", "method": {"name": "r²SCAN+rVV10 without spin–orbit coupling or phonons, as the bare bands' conductivity masses, averaged over each edge's carriers at 300 K", "program": "The DFT code and BoltzTraP2 26.3.1"}, "notes": ["A carrier's mass is the harmonic mean over directions.", "The distance to the next band is the least at one k-point, among the states within 0.1 eV of the edge.", "Values are capped at 50 mₑ. A heavier mass is only rough, and the interpolation's noise can make it far too light.", "In reality an actinide's 5f bands are much changed by spin–orbit coupling and by correlation, which are left out, so the figures for any edge that is made of them are only a rough guide.", "Coordinates of k are in the reciprocal axes of the conventional cell.", "The remaining notes are on the crystal's structure and ground state.", "Few compounds of Pa have been made, so a missing competing phase is likelier than usual.", "The gap in r²SCAN+rVV10 is typically 20 to 30% too narrow, by our tests.", "With spin–orbit coupling a gap in r²SCAN+rVV10 is usually too narrow, so it needn't be nearer the real one than the gap without."], "caution": "Some of these results are doubtful; see the notes after them.", "structure": {"cell": {"a": 9.566, "b": 13.227, "c": 4.389}, "sites": [["Rb", "2a", 0, 0, 0], ["Rb", "4f", 0.25, 0.25, 0.5], ["Pa", "2b", 0.5, 0, 0], ["Se", "4h", 0.303, 0, 0.5], ["Se", "4i", 0, 0.2974, 0]], "relaxed_in": "r²SCAN+rVV10", "starting_structure": "a calculated one from the Alexandria database"}, "values": {"electron_mass_mₑ": 7.9, "electron_masses_by_direction_mₑ": {"along c": 2.8, "along a": "over 50", "along b": "over 50"}, "electron_density_of_states_mass_mₑ": 17, "effective_density_of_conduction_states_at_300_K_per_cm3": 1.7e+21, "conduction_bottom_at": "zone-boundary point k = (0.5, 0.5, 0.5)", "distance_to_the_next_conduction_band_eV": 0.0, "hole_mass_mₑ": 1.2, "hole_masses_by_direction_mₑ": {"along c": 0.97, "along b": 1.2, "along a": 1.4}, "hole_density_of_states_mass_mₑ": 1.1, "effective_density_of_valence_states_at_300_K_per_cm3": 2.9e+19, "valence_top_at": "zone-boundary point k = (0, 1, 0)", "distance_to_the_next_valence_band_eV": 0.31}, "ground_state": {"method": "r²SCAN+rVV10", "program": "dft", "energy_above_hull_meV_per_atom": 41, "magnetic_order": "none"}, "notes_on_the_results": {"notes": ["Electrons, whose edge lies at the zone-boundary point k = (0.5, 0.5, 0.5): 2.77 mₑ along c, over 59 along a and over 59 along b, with a harmonic mean of 7.94. Their density-of-states mass, with all bands and valleys, is 16.6 mₑ. At the edge's own wavevector, the next band lies 0.01 eV higher. Among the states within 0.1 eV of the edge, that vertical distance falls to zero.", "The remaining notes are on the crystal's structure and ground state.", "The crystal lies 41 meV per atom above another structure of this formula, one built by analogy with a form of Rb₃USe₄, in space group P2/c."], "on_the_method": {"known_error": "We have no test on bands as narrow as its electrons', whose masses depend strongly on the functional, and whose real carriers often hop as small polarons."}}, "run_times": {"this_property": ["r²SCAN+rVV10 single point with band energies, 2 runs (8 atoms, 40 k-points): 17 s (bands at 48 k-points) and 21 s (bands at 51 k-points) on 4 vCPUs (Intel Xeon).", "r²SCAN+rVV10 single point with band energies, 3 runs (8 atoms, 40 k-points): from 11 s to 15 s (both of those: bands at 320 k-points) on 16 vCPUs (Intel Xeon), summing to 41 s.", "BoltzTraP2, band interpolation and Boltzmann transport (8 atoms, 6 bands, 330 irreducible k-points): 5 s on 4 vCPUs (AMD EPYC).", "Together these used 14 vCPU-minutes."]}}